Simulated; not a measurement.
{"formula": "SrMg2Ga2N4", "space_group": "Cm", "property": "orbital make-up of the electronic states", "method": {"name": "r²SCAN, with Löwdin's projections of the states", "program": "our DFT code", "known_error": "In our tests on 61 crystals, our DFT code and VASP agreed within 0.05 eV on a centre and 1 point on a share nine times in ten, but another choice of orbitals often changes a share by 10 to 60% of itself, and typically moves a centre by 0.1 eV, or by 0.3 for an early metal's d and 0.7 for a metal's p."}, "notes": ["Our DFT code projects the states on free atoms' orbitals, made orthogonal by Löwdin's method, and our own script averages over energy, so counts and shares are approximate.", "A shell's centre is the mean energy of the middle 80% of its filled states, over all its element's atoms, and its marks are the means around their 10% and 90% points. Its count includes its share of the bonds, so a formally empty shell has one too.", "What a shell has below the lowest energy that is counted, as in the 2s bands of N, O and F, is left out, so its count can be short.", "Energies are from the valence-band top, and states are counted down to −12 eV, or −17 for Ga 4s. A shell may have gaps between its marks, so its centre is a mean and needn't be a level. Weight in a distant band can pull a mark far out, and the centre too.", "The shares of the highest filled and the lowest empty state are means over any states that are degenerate with them. Those within 0.3 eV can differ, since a flatter band nearby can outweigh that state.", "The empty d shell of Sr is projected on for the shares, and not for the counts.", "The d shell of Sr is wide enough to take in part of the neighbours' states, so its weight in the filled states can be too high.", "The remaining notes are on the crystal's structure and ground state.", "The gap in r²SCAN is typically 20 to 30% too narrow, by our tests."], "caution": "Some of these results are doubtful; see the notes after them.", "structure": {"cell": {"a": 11.745, "b": 3.339, "c": 8.31, "beta": 134.86}, "sites": [["Sr", "2a", 0, 0, 0], ["Mg", "2a", 0.1823, 0, 0.5488], ["Mg", "2a", 0.6424, 0, 0.8178], ["Ga", "2a", 0.3727, 0, 0.1779], ["Ga", "2a", 0.8181, 0, 0.4563], ["N", "2a", 0.2605, 0, 0.8577], ["N", "2a", 0.4048, 0, 0.6373], ["N", "2a", 0.5976, 0, 0.3474], ["N", "2a", 0.785, 0, 0.1925]], "relaxed_in": "r²SCAN", "starting_structure": "a calculated one from the Materials Project"}, "values": {"filled_shells": {"Ga 4s": {"electrons_per_atom": 0.8, "centre_eV": -7.7, "lower_mark_eV": -14.9, "upper_mark_eV": -3.6}, "Ga 4p": {"electrons_per_atom": 1.0, "centre_eV": -3.05, "lower_mark_eV": -4.9, "upper_mark_eV": -1.4}, "N 2p": {"electrons_per_atom": 4.6, "centre_eV": -1.86, "lower_mark_eV": -4.7, "upper_mark_eV": -0.4}}, "shares_within_0.3_eV_of_the_valence_band_top_percent": {"N 2p": 93, "Sr 4d": 2, "Ga 4p": 1, "the rest": 4}, "shares_within_0.3_eV_of_the_conduction_band_bottom_percent": {"Ga 4s": 14, "N 2p": 13, "Ga 4p": 3, "the rest": 70}, "shares_of_the_highest_filled_state_percent": {"N 2p": 96, "Sr 4d": 1, "the rest": 4}, "shares_of_the_lowest_empty_state_percent": {"Ga 4s": 14, "N 2p": 7, "Ga 4p": 3, "the rest": 77}}, "ground_state": {"method": "r²SCAN", "program": "our DFT code", "energy_above_hull_meV_per_atom": 0, "magnetic_order": "none"}, "notes_on_the_results": {"notes": ["The rest of the states lies in shells that aren't named, such as most elements' outer s, or in no orbital, as between the atoms. At the conduction-band bottom it is so large that the named shells are a poor description. Most metals' empty p shells aren't projected on, so their neighbours' counts and shares take in part of that weight."]}, "run_times": {"this_property": ["Our DFT code, r²SCAN single point with density of states, 2 runs (9 atoms, 8×8×8 k-mesh, 18×18×18 k-mesh for the density of states): 65 to 77 s each on 16 vCPUs (AMD EPYC).", "Of these, the runs added for the analysis of the shells (methods run: r²SCAN) used 17 vCPU-minutes.", "Of these, the runs added for the analysis of the band edges (methods run: r²SCAN) used 21 vCPU-minutes.", "A calculation may also rest on runs that weren't added for it."]}}